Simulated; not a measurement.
{"formula": "Cd(OH)2", "space_group": "P-3m1", "property": "large polarons", "method": {"name": "r²SCAN+rVV10, by Fröhlich's model and Feynman's solution of it, from the band masses, the Born charges and the vibrations at Γ, with the response to a field in r²SCAN", "program": "dft", "known_error": "In our tests on six simple semiconductors and halides, the electrons' coupling lay within 20% of the value that follows from measurements in five (listed by Devreese, arXiv:cond-mat/0004497) and was half of it in CuCl (whose measured phonon we took from memory), and holes, edges of d or f bands and compounds of Pb, Bi or Po weren't tested."}, "notes": ["Masses are in electron masses, at the polar phonons' energy from each band edge, and α is the Fröhlich coupling. The model leaves out short-range forces, which can trap a carrier whatever its α.", "The remaining notes are on the crystal's structure and ground state.", "The gap of an oxide of Zn, Cd, In or tetravalent Sn in r²SCAN+rVV10 is often half the real one."], "structure": {"cell": {"a": 3.502, "c": 4.568}, "sites": [["Cd", "1a", 0, 0, 0], ["O", "2d", "1/3", "2/3", 0.2418], ["H", "2d", "1/3", "2/3", 0.4532]], "relaxed_in": "r²SCAN+rVV10", "starting_structure": "a calculated one from the Materials Project"}, "values": {"electron_frohlich_coupling": 1.51, "electron_polaron_binding_meV": 94, "electron_polaron_mass_m_e": 0.45, "hole_frohlich_coupling": 3.22, "hole_polaron_binding_meV": 206, "hole_polaron_mass_m_e": 3.1, "mean_longitudinal_polar_phonon_meV": 61}, "ground_state": {"method": "r²SCAN+rVV10", "program": "dft", "energy_above_hull_meV_per_atom": 0, "magnetic_order": "none"}, "notes_on_the_results": {"notes": ["ε∞ is 3.25 and ε₀ is 7.60, and 1/ε∞ − 1/ε₀, as a mean over directions, is 0.172. The longitudinal polar modes that screen most lie between 40 and 73 meV.", "Electrons, at Γ: the conductivity mass is 0.34, and α uses ⟨√m⟩² = 0.34. Summed over the polar modes, α is 1.51, and with a mean phonon of 61 meV the length √(ħ/2mω) is 13.6 Å. The polaron is bound by 94.0 meV, and its mass is 0.45.", "Holes, at M: the conductivity mass is 1.2, and α uses ⟨√m⟩² = 1.5. Summed over the polar modes, α is 3.22, and with a mean phonon of 61 meV the length √(ħ/2mω) is 6.4 Å. The polaron is bound by 206 meV, and its mass is 3.1. With the band's anisotropy, the coupling adds to the polaron's mass, to first order, as α = 4.30 would in a round band. By direction and band, the masses run from about 0.54 to 8.9 or more, so one mass stands for them only roughly. Another valley at A, 0.08 eV further from the gap, is left out.", "Each band within 0.12 eV of an edge is calculated out to 0.4 Å⁻¹ from it, and interpolated smoothly between the calculated directions. The conductivity mass is from the carriers' mean squared speed in those bands, by Boltzmann's weights. Their kT is set to two fifths of the phonons' energy, so that a parabolic band's current would be carried at that energy.", "For the coupling and the range of masses, a band is taken as a parabola in each direction, which understates α and the polaron's mass where it flattens further out. Where it doesn't reach the phonons' energy, the parabola is fitted where it comes nearest to that, and is rough. In the coupling, a split-off band counts by its Boltzmann factor at 300 K, or is left out if it's over 0.04 eV away and flat in some direction. A polaron's mass is the conductivity mass times the factor that Feynman's whole solution gives for the ellipsoid that best fits its band."]}, "run_times": {"this_property": ["r²SCAN+rVV10 finite-difference Γ-point phonons with their ground state (5 atoms, 384 k-points): 8 s on 16 vCPUs (AMD EPYC).", "r²SCAN DFPT permittivity and Born charges with their ground state (5 atoms, 384 k-points, further k-points of its own for the field's response): 26 s on 4 vCPUs (AMD EPYC).", "r²SCAN+rVV10 single point with band energies, 5 runs (5 atoms, 240 k-points): from 4 s (bands at 98 k-points) to 5 s (bands at 56 k-points) on 4 vCPUs (AMD EPYC), summing to 21 s.", "Together these used 5.3 vCPU-minutes."]}}